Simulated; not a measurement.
{"formula": "SrCa3Ti4O12", "space_group": "Pm", "property": "electric field gradients and quadrupole couplings", "method": {"name": "r²SCAN", "program": "dft", "known_error": "In our tests on 74 crystals, 83 quadrupole couplings of various elements lay typically 10% from the measured ones, and within 25% four times in five, though small ones can be far off."}, "notes": ["The gradients are for atoms at rest. Vzz is the tensor's principal value of largest size. A coupling is the size of eQVzz/h, for the isotope's tabulated quadrupole moment Q (Stone, IAEA, INDC(NDS)-0833, 2021). A site's number counts its element's sites in the structure's order.", "The remaining notes are on the crystal's structure and ground state.", "The gap in r²SCAN is typically 20 to 30% too narrow, by our tests."], "caution": "Some of these results are doubtful; see the notes after them.", "values": {"sites": {"Sr": {"Vzz_1e21_V_per_m2": -3.61, "asymmetry": 0.83, "isotope": "87Sr", "quadrupole_coupling_size_MHz": 26.6, "highest_NQR_line_MHz": 4.18}, "Ca1": {"Vzz_1e21_V_per_m2": -2.41, "asymmetry": 0.66, "isotope": "43Ca", "quadrupole_coupling_size_MHz": 2.38, "highest_NQR_line_MHz": 0.486}, "Ca2": {"Vzz_1e21_V_per_m2": -2.37, "asymmetry": 0.36, "isotope": "43Ca", "quadrupole_coupling_size_MHz": 2.33, "highest_NQR_line_MHz": 0.494}, "Ca3": {"Vzz_1e21_V_per_m2": -1.22, "asymmetry": 0.87, "isotope": "43Ca", "quadrupole_coupling_size_MHz": 1.2, "highest_NQR_line_MHz": 0.237}, "Ti1": {"Vzz_1e21_V_per_m2": -0.71, "asymmetry": 0.85, "Vzz_axis": "at 48° to its shortest bond (to O)", "isotope": "49Ti", "quadrupole_coupling_size_MHz": 4.21, "highest_NQR_line_MHz": 0.833}, "Ti2": {"Vzz_1e21_V_per_m2": 0.33, "asymmetry": 0.42, "Vzz_axis": "at 58° to its shortest bond (to O)", "isotope": "49Ti", "quadrupole_coupling_size_MHz": 1.95, "highest_NQR_line_MHz": 0.411}, "O1": {"Vzz_1e21_V_per_m2": 1.92, "asymmetry": 0.64, "isotope": "17O", "quadrupole_coupling_size_MHz": 1.19, "highest_NQR_line_MHz": 0.334}, "O2": {"Vzz_1e21_V_per_m2": 1.63, "asymmetry": 0.35, "isotope": "17O", "quadrupole_coupling_size_MHz": 1.01, "highest_NQR_line_MHz": 0.295}, "O3": {"Vzz_1e21_V_per_m2": 1.8, "asymmetry": 0.74, "isotope": "17O", "quadrupole_coupling_size_MHz": 1.11, "highest_NQR_line_MHz": 0.307}, "O4": {"Vzz_1e21_V_per_m2": 1.52, "asymmetry": 0.28, "isotope": "17O", "quadrupole_coupling_size_MHz": 0.938, "highest_NQR_line_MHz": 0.277}, "O5": {"Vzz_1e21_V_per_m2": -1.79, "asymmetry": 0.84, "isotope": "17O", "quadrupole_coupling_size_MHz": 1.11, "highest_NQR_line_MHz": 0.3}, "O6": {"Vzz_1e21_V_per_m2": 1.92, "asymmetry": 0.69, "isotope": "17O", "quadrupole_coupling_size_MHz": 1.19, "highest_NQR_line_MHz": 0.33}, "O7": {"Vzz_1e21_V_per_m2": 1.61, "asymmetry": 0.48, "isotope": "17O", "quadrupole_coupling_size_MHz": 0.998, "highest_NQR_line_MHz": 0.287}, "O8": {"Vzz_1e21_V_per_m2": 1.48, "asymmetry": 0.82, "isotope": "17O", "quadrupole_coupling_size_MHz": 0.916, "highest_NQR_line_MHz": 0.25}}}, "structure": {"cell": {"a": 5.421, "b": 7.679, "c": 5.462, "beta": 89.87}, "sites": [["Sr", "1a", -0.0031, 0, -0.0026], ["Ca", "1a", 0.4854, 0, 0.5129], ["Ca", "1b", 0.497, 0.5, 0.4457], ["Ca", "1b", 0.9851, 0.5, 0.9358], ["Ti", "2c", 0.4865, 0.252, 0.9775], ["Ti", "2c", 0.9892, 0.2535, 0.4719], ["O", "1a", 0.5466, 0, 0.9554], ["O", "1a", 0.926, 0, 0.4778], ["O", "1b", 0.0665, 0.5, 0.4864], ["O", "1b", 0.4225, 0.5, 0.0045], ["O", "2c", 0.2179, 0.2267, 0.7586], ["O", "2c", 0.2865, 0.2126, 0.267], ["O", "2c", 0.7154, 0.291, 0.6954], ["O", "2c", 0.7848, 0.2871, 0.1919]], "relaxed_in": "r²SCAN", "starting_structure": "a calculated one from the Materials Project"}, "ground_state": {"method": "r²SCAN", "program": "dft", "energy_above_hull_meV_per_atom": 11, "magnetic_order": "none"}, "notes_on_the_results": {"notes": ["Where the asymmetry is near 1, Vzz's sign and axis say little."]}, "run_times": {"this_property": ["r²SCAN single point with electric field gradients (20 atoms, 180 k-points): 19 s on 16 vCPUs (AMD EPYC)."]}}